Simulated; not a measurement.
{"material": "amorphous SiO₂/largely crystalline HfO₂ with an oxide layer of 50% Tm and 50% Zr", "family": "dipole layers between amorphous silica and largely crystalline hafnia", "design": {"dopant": "Tm", "codopant": "Zr", "share": 50}, "added_cations_1e14_per_cm2": {"Tm": 3.63, "Zr": 3.63}, "method": "Learned potentials made this structure. NEP89 quenched the two films, and PET-MAD relaxed them, and then, with every mass set to 25 u, melted the middle of the stack at 5000 K, held it at 3200 K for 4.5 ps, cooled it to 1400 K in 9 ps and then to 100 K, and relaxed it. r²SCAN in our DFT code at 500 eV (PAW, Γ point, dipole correction) then relaxed it for up to 12 steps, towards 0.12 eV/Å. Atoms tagged 0 stayed where the potentials put them, and those tagged 2 moved as one body. The undoped stacks' and crystalline oxides' values were calculated beforehand in our DFT code, with the same PAW files. A threshold shift is the vacuum step of a blank, which is the same stack with a layer of HfO₂, less this stack's. The learned potential is poor for open 4f shells, so it melted Lu in place of Tm, and only the DFT relaxation tells the two apart. There Tm is trivalent, with its 4f electrons held in the core, so their levels are left out of the gap.", "check_against_measurements": "This method missed its check: for six elements, differences between mean shifts were 0.32 V off, where 0.25 was allowed and predicting no change gives 0.44. That supports a large change's direction, and not its size. The other quantities are unchecked. No measured shift was compared for Tm. No measured shift was compared for Zr.", "limits": "There is no silicon channel, gate metal or fixed charge, and the layer was put at the interface by hand. The potentials have no explicit long-range electrostatics. PET-MAD's energies favour large dipoles more than r²SCAN's do, so it probably exaggerates differences between layers. The slab's free faces can set its gap. The melt's height is fixed by an assumed volume for each oxide, which the added thickness mostly repeats.", "note": "This is one small glass. Its step scatters from glass to glass by 0.6 to 1.2 V, depending on the layer, so only the mean of many is a prediction. A state's shares are as our DFT code divides it among the atoms, and another division would give other shares.", "caution": "Some of these results are doubtful; see the notes after them.", "zero_of_the_shifts": "The blank only adds HfO₂ to HfO₂, which should shift nothing, yet its vacuum step lies 0.26 ± 0.05 V from that of the stack with no layer, for an unknown cause. So the zero of these shifts is unsure by about that much, and those from the blank were mostly more negative than the measured ones. This layer's mean shift is negative from the blank and positive from the stack with no layer, so the calculation doesn't show which way it moves a threshold.", "threshold_shift_of_all_cells_V": {"mean": -0.135, "standard_error": 0.071, "cells": 128, "mean_from_the_stack_with_no_layer": 0.13}, "r2SCAN": {"vacuum_step_hafnia_less_silica_eV": -0.981, "slab_gap_eV": 4.326, "highest_filled_state_shares": {"Si": 0.0, "O": 0.94, "Hf": 0.05, "Zr": 0.0, "Tm": 0.01}, "lowest_empty_state_shares": {"Si": 0.01, "O": 0.43, "Hf": 0.46, "Zr": 0.1, "Tm": 0.01}, "threshold_shift_V": -0.802, "largest_force_left_eV_per_angstrom": 0.085, "dopants": {"Tm": {"effective_coordination_number": 5.42, "oxygen_bond_angstrom": 2.198, "share_of_its_oxygens_on_Si": 0.32, "share_of_its_oxygens_on_Hf": 0.79}, "Zr": {"effective_coordination_number": 5.35, "oxygen_bond_angstrom": 2.078, "share_of_its_oxygens_on_Si": 0.35, "share_of_its_oxygens_on_Hf": 0.59}}, "Si_O_Si_bridges": 41, "oxygens_on_one_Si": 14, "O_O_bonds": 0}, "structure_from_the_learned_potentials": {"cell_angstrom": [10.5, 10.5, 29.0], "elements": "Si Si Si O O Si O Si O O O O O Si O Si O Si O O O Si O O Si O O O O O Si Si Si O Si Si O Si O O O O Si O Si O O O O O Si Si O O O Si Si O O O Si O O Si O O O O O O O O O O Hf O Hf Hf Hf O O Hf O O O O O O Hf Hf O Hf Hf O O Hf Hf O O Hf Hf Hf O O O Hf O Hf O Hf Hf O O O O O Hf O O Hf O O O O O O O O O O Hf O O O O O Hf O O Hf O O O Hf O O O Zr Tm O O Tm O Zr O Zr O O O Zr Tm O O O Tm O", "tags": "0111111110000101010111011111001000110011111001111100000000010000100101112111222211211221122121221212212121112212111211221111212112112221212222211111111111111111111111", "positions_angstrom": [[6.223, 4.49, 6.388], [6.246, 4.64, 9.402], [8.22, 2.63, 10.593], [4.876, 2.558, 12.315], [0.051, 5.124, 11.883], [1.006, 5.66, 10.766], [0.613, 7.185, 10.407], [0.11, 0.169, 14.323], [0.987, 4.79, 9.392], [4.187, 0.811, 5.737], [7.568, 8.087, 5.839], [6.368, 3.982, 7.916], [7.666, 4.291, 5.64], [3.754, 6.244, 9.948], [9.73, 7.758, 7.32], [4.503, 1.033, 11.931], [4.166, 2.169, 7.931], [7.1, 3.5, 15.878], [9.373, 4.705, 7.574], [6.186, 2.882, 17.097], [9.897, 4.271, 15.106], [2.359, 9.778, 12.362], [4.89, 8.663, 6.192], [4.863, 0.545, 16.017], [8.251, 9.086, 15.366], [6.954, 6.07, 9.887], [9.337, 9.694, 14.358], [6.718, 9.084, 10.374], [3.679, 10.112, 8.031], [10.27, 10.38, 7.048], [7.28, 10.307, 9.347], [9.988, 9.17, 8.061], [6.169, 7.696, 6.648], [6.127, 0.39, 8.213], [6.308, 7.591, 9.847], [4.867, 3.245, 13.772], [9.416, 6.224, 5.29], [9.2, 7.764, 5.785], [9.398, 3.156, 9.599], [9.819, 6.165, 18.114], [4.86, 7.261, 10.658], [0.982, 9.958, 13.174], [1.712, 8.172, 9.742], [8.571, 9.499, 8.739], [10.389, 3.931, 8.587], [4.612, 4.989, 9.448], [8.791, 2.813, 12.067], [6.852, 3.522, 10.375], [2.862, 7.224, 9.013], [2.907, 0.789, 12.224], [9.216, 4.729, 5.944], [3.746, 9.859, 6.411], [6.428, 7.874, 8.271], [5.076, 3.48, 5.782], [2.205, 9.547, 5.87], [0.645, 10.102, 5.714], [0.906, 2.618, 6.045], [0.977, 9.071, 8.682], [0.717, 1.18, 5.242], [6.339, 3.208, 14.464], [3.995, 2.358, 6.311], [5.842, 6.102, 6.35], [2.51, 2.918, 5.919], [4.596, 0.791, 8.694], [4.622, 0.87, 10.3], [0.59, 2.769, 7.665], [10.373, 3.712, 5.368], [2.273, 9.127, 10.888], [10.183, 8.895, 5.019], [8.375, 9.87, 16.806], [7.806, 1.08, 10.202], [2.68, 5.793, 11.135], [9.857, 4.52, 22.159], [7.617, 5.003, 16.024], [9.586, 6.051, 16.143], [4.703, 5.751, 20.34], [1.108, 0.385, 22.452], [6.357, 8.294, 23.548], [2.853, 3.047, 23.551], [6.357, 9.768, 22.159], [1.302, 3.231, 19.694], [1.014, 4.848, 18.46], [6.356, 1.795, 21.966], [1.082, 0.77, 20.358], [2.963, 5.324, 18.576], [4.605, 1.751, 23.924], [1.107, 1.756, 23.924], [6.881, 9.875, 14.938], [6.33, 1.804, 19.866], [9.856, 3.049, 23.551], [2.858, 9.77, 22.165], [8.901, 9.918, 18.785], [6.354, 3.046, 23.55], [1.742, 2.918, 16.441], [1.107, 7.004, 23.924], [9.86, 8.298, 23.553], [6.755, 0.819, 16.486], [2.857, 1.798, 21.965], [5.127, 8.433, 16.53], [4.606, 0.384, 22.45], [4.604, 5.632, 22.444], [10.253, 2.338, 16.378], [6.36, 7.044, 21.962], [7.938, 2.951, 19.735], [8.102, 1.751, 23.922], [4.863, 9.351, 14.569], [2.91, 9.567, 15.54], [2.804, 1.716, 19.874], [8.108, 7.001, 23.918], [1.106, 5.637, 22.448], [6.381, 7.008, 19.842], [1.103, 4.198, 23.977], [7.886, 8.275, 19.376], [2.992, 0.851, 18.006], [2.629, 8.054, 18.112], [4.605, 4.192, 23.972], [3.093, 6.941, 19.78], [4.718, 8.223, 19.727], [9.863, 1.8, 21.967], [2.857, 8.296, 23.551], [10.412, 8.831, 19.261], [6.43, 0.348, 18.373], [5.277, 0.06, 12.928], [9.995, 3.592, 17.924], [8.105, 4.193, 23.973], [4.498, 0.495, 20.335], [9.859, 9.77, 22.164], [8.286, 0.537, 20.328], [0.12, 7.765, 15.801], [6.356, 4.518, 22.159], [9.645, 7.123, 19.873], [8.205, 2.246, 15.897], [4.608, 6.999, 23.917], [2.855, 7.047, 21.964], [9.867, 7.05, 21.965], [4.645, 2.872, 19.549], [8.105, 5.632, 22.446], [1.268, 5.582, 16.528], [2.853, 4.52, 22.162], [8.106, 0.382, 22.451], [4.609, 9.441, 23.976], [8.105, 9.442, 23.976], [1.109, 9.446, 23.981], [9.856, 2.266, 19.773], [10.283, 1.745, 14.115], [5.515, 7.52, 14.031], [6.215, 6.153, 18.097], [2.017, 7.776, 16.154], [4.39, 9.599, 18.168], [4.436, 5.032, 16.238], [3.76, 2.594, 14.806], [5.97, 6.58, 15.957], [0.787, 0.448, 15.817], [2.674, 4.539, 15.207], [2.718, 6.604, 14.671], [2.84, 1.133, 16.045], [3.352, 8.774, 13.128], [1.696, 3.906, 13.594], [8.092, 7.488, 15.543], [10.285, 3.629, 13.237], [4.918, 4.503, 18.231], [1.039, 6.119, 20.162], [8.076, 5.904, 20.395], [9.85, 1.142, 18.095], [3.947, 6.709, 12.948], [4.364, 4.759, 13.596]]}, "structure_after_r2SCAN": {"cell_angstrom": [10.5, 10.5, 29.0], "elements": "Si Si Si O O Si O Si O O O O O Si O Si O Si O O O Si O O Si O O O O O Si Si Si O Si Si O Si O O O O Si O Si O O O O O Si Si O O O Si Si O O O Si O O Si O O O O O O O O O O Hf O Hf Hf Hf O O Hf O O O O O O Hf Hf O Hf Hf O O Hf Hf O O Hf Hf Hf O O O Hf O Hf O Hf Hf O O O O O Hf O O Hf O O O O O O O O O O Hf O O O O O Hf O O Hf O O O Hf O O O Zr Tm O O Tm O Zr O Zr O O O Zr Tm O O O Tm O", "tags": "0111111110000101010111011111001000110011111001111100000000010000100101112111222211211221122121221212212121112212111211221111212112112221212222211111111111111111111111", "positions_angstrom": [[6.223, 4.49, 6.388], [6.263, 4.642, 9.405], [8.227, 2.62, 10.593], [4.993, 2.376, 12.378], [0.147, 5.039, 11.955], [1.016, 5.62, 10.792], [0.613, 7.144, 10.418], [0.141, -0.011, 14.307], [0.986, 4.776, 9.399], [4.187, 0.811, 5.737], [7.568, 8.087, 5.839], [6.368, 3.982, 7.916], [7.666, 4.291, 5.64], [3.758, 6.24, 9.932], [9.73, 7.758, 7.32], [4.574, 0.877, 11.952], [4.166, 2.169, 7.931], [7.163, 3.26, 15.951], [9.373, 4.705, 7.574], [6.234, 2.629, 17.149], [9.951, 4.069, 15.145], [2.412, 9.649, 12.372], [4.89, 8.663, 6.192], [4.928, 0.335, 16.017], [8.314, 8.844, 15.374], [6.966, 6.074, 9.886], [9.415, 9.454, 14.383], [6.725, 9.08, 10.367], [3.679, 10.112, 8.031], [10.27, 10.38, 7.048], [7.278, 10.307, 9.344], [9.988, 9.17, 8.061], [6.169, 7.696, 6.648], [6.127, 0.39, 8.213], [6.309, 7.592, 9.847], [4.932, 3.056, 13.836], [9.416, 6.224, 5.29], [9.2, 7.764, 5.785], [9.396, 3.153, 9.594], [9.865, 5.878, 18.18], [4.856, 7.26, 10.631], [1.011, 9.818, 13.137], [1.701, 8.136, 9.732], [8.571, 9.499, 8.739], [10.389, 3.931, 8.587], [4.628, 4.983, 9.454], [8.809, 2.777, 12.065], [6.864, 3.526, 10.382], [2.843, 7.186, 8.991], [2.982, 0.655, 12.279], [9.216, 4.729, 5.944], [3.746, 9.859, 6.411], [6.428, 7.874, 8.271], [5.076, 3.48, 5.782], [2.205, 9.547, 5.87], [0.645, 10.102, 5.714], [0.906, 2.618, 6.045], [0.977, 9.071, 8.682], [0.717, 1.18, 5.242], [6.402, 3.02, 14.532], [3.995, 2.358, 6.311], [5.842, 6.102, 6.35], [2.51, 2.918, 5.919], [4.596, 0.791, 8.694], [4.632, 0.815, 10.304], [0.59, 2.769, 7.665], [10.373, 3.712, 5.368], [2.306, 9.068, 10.871], [10.183, 8.895, 5.019], [8.424, 9.602, 16.826], [7.804, 1.078, 10.198], [2.698, 5.761, 11.121], [9.936, 4.214, 22.209], [7.679, 4.759, 16.125], [9.639, 5.822, 16.21], [4.783, 5.447, 20.38], [1.186, 0.079, 22.502], [6.435, 7.988, 23.599], [2.931, 2.741, 23.602], [6.435, 9.461, 22.21], [1.384, 2.936, 19.733], [1.074, 4.572, 18.515], [6.435, 1.489, 22.017], [1.168, 0.473, 20.407], [3.019, 5.042, 18.624], [4.683, 1.444, 23.974], [1.185, 1.449, 23.974], [6.953, 9.649, 14.934], [6.412, 1.504, 19.922], [9.935, 2.743, 23.602], [2.936, 9.464, 22.216], [8.969, 9.629, 18.804], [6.432, 2.74, 23.601], [1.798, 2.684, 16.505], [1.185, 6.697, 23.975], [9.938, 7.992, 23.603], [6.811, 0.56, 16.52], [2.936, 1.492, 22.016], [5.252, 8.236, 16.561], [4.685, 0.077, 22.501], [4.683, 5.326, 22.495], [10.308, 2.098, 16.439], [6.438, 6.738, 22.012], [8.023, 2.638, 19.803], [8.181, 1.445, 23.973], [4.921, 9.148, 14.573], [2.979, 9.327, 15.613], [2.881, 1.435, 19.928], [8.186, 6.694, 23.968], [1.184, 5.331, 22.499], [6.459, 6.726, 19.89], [1.181, 3.891, 24.028], [7.95, 7.996, 19.417], [3.077, 0.606, 18.043], [2.721, 7.78, 18.172], [4.684, 3.886, 24.023], [3.176, 6.646, 19.831], [4.79, 7.934, 19.794], [9.941, 1.494, 22.018], [2.936, 7.99, 23.601], [10.475, 8.546, 19.288], [6.502, 0.078, 18.402], [5.332, -0.156, 12.909], [10.049, 3.312, 17.994], [8.183, 3.887, 24.024], [4.569, 0.19, 20.374], [9.938, 9.464, 22.215], [8.371, 0.22, 20.371], [0.145, 7.561, 15.931], [6.434, 4.211, 22.209], [9.708, 6.847, 19.926], [8.262, 2.002, 15.965], [4.686, 6.692, 23.968], [2.934, 6.741, 22.015], [9.946, 6.743, 22.016], [4.733, 2.585, 19.626], [8.184, 5.326, 22.497], [1.3, 5.349, 16.59], [2.932, 4.214, 22.213], [8.185, 0.076, 22.502], [4.687, 9.134, 24.026], [8.184, 9.136, 24.027], [1.187, 9.14, 24.032], [9.946, 1.955, 19.833], [10.267, 1.552, 14.096], [5.507, 7.309, 14.059], [6.24, 5.913, 18.13], [2.046, 7.556, 16.235], [4.453, 9.325, 18.229], [4.465, 4.785, 16.288], [3.816, 2.383, 14.844], [6.02, 6.347, 15.978], [0.846, 0.257, 15.789], [2.711, 4.317, 15.272], [2.731, 6.393, 14.735], [2.912, 0.907, 16.088], [3.359, 8.601, 13.14], [1.754, 3.687, 13.637], [8.136, 7.242, 15.538], [10.344, 3.465, 13.269], [4.977, 4.23, 18.291], [1.104, 5.832, 20.215], [8.144, 5.621, 20.445], [9.94, 0.853, 18.13], [3.916, 6.501, 12.999], [4.41, 4.562, 13.645]]}, "notes_on_the_results": {"known_limit": "Where our DFT code holds a lanthanide's 4f shell in the core, it uses pslibrary's PAW files with an added f projector. That projector was set by agreement with VASP, so a repeat in VASP isn't wholly independent. "}, "run_times": ["melt and quench of 2 cells with the learned potential PET-MAD, 64 runs (166 atoms): 2,627 to 6,850 s each on 4 vCPUs (AMD EPYC, Intel Xeon).", "r²SCAN relaxation in our DFT code, 128 runs (166 atoms): 137 to 1,995 s each on 16 vCPUs (AMD EPYC, Intel Xeon).", "HSE06 single point in our DFT code, 4 runs (166 atoms): 693 to 1,357 s each on 16 vCPUs (AMD EPYC, Intel Xeon)."]}